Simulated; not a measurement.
{"formula": "La3NbSb5", "space_group": "P6_3/mcm", "property": "relaxed structure and formation energy", "method": {"name": "r²SCAN+rVV10", "program": "dft"}, "notes": ["A learned potential took the relaxation's first steps, and DFT finished it. No distortion of lower symmetry was looked for, except any that an order of spins or orbitals brings, so the crystal may be unstable against one.", "The values with spin–orbit coupling rest on a further run, with no atom moved. All the others leave it out.", "The hull is built from a list of measured and predicted phases of these elements, in the same method. Most of those were relaxed by a learned potential and then loosely by DFT, which in a few left the potential's cell as it was.", "In our tests the cohesive energies of 22 transition metals missed by 0.4 eV per atom on average, and a compound carries its elements' errors in proportion.", "The states at the Fermi level are averaged over about 0.1 eV.", "A label such as Sb1 counts that element's sites, in the structure's order.", "Our list of phases has no other structure of this formula, so none was compared.", "The relaxed crystal is itself among the listed phases, one from the Materials Project."], "values": {"formation_energy_eV_per_atom": -1.085, "energy_above_hull_meV_per_atom": 42, "cohesive_energy_eV_per_atom": 4.8, "band_gap_eV": 0.0, "states_at_fermi_level_per_eV_per_atom": 0.43, "unenhanced_sommerfeld_coefficient_mJ_per_K2_per_mol_of_atoms": 1.01, "density_g_per_cm3": 7.47, "volume_Å3_per_atom": 27.64, "magnetic_order": "none", "formation_energy_with_spin_orbit_eV_per_atom": -1.092, "band_gap_with_spin_orbit_eV": 0.0, "dimensions_of_bonding": 3, "is_polar": false, "nearest_neighbours_Å": {"Nb–Sb": 2.9, "Sb–Sb": 3.13, "La–Sb": 3.23}, "neighbours": {"La": "9 Sb at 3.23 to 3.48 Å and 2 La at 3.86 Å", "Nb": "6 Sb at 2.90 Å and 2 Nb at 3.13 Å", "Sb1": "2 Sb at 3.13 Å and 6 La at 3.37 Å", "Sb2": "2 Nb at 2.90 Å (65° apart) and 5 La (2 at 3.23, 2 at 3.36 and 1 at 3.48 Å)"}, "shortest_distances_of_other_pairs_Å": {"La–Nb": 3.98}, "lowest_mixture_of_other_formulas": [{"formula": "LaSb", "space_group": "Fm-3m", "share_of_atoms": 0.667, "formation_energy_eV_per_atom": -1.52, "structure_is_from": "the Materials Project"}, {"formula": "NbSb2", "space_group": "C2/m", "share_of_atoms": 0.333, "formation_energy_eV_per_atom": -0.344, "structure_is_from": "the Materials Project"}], "energy_above_that_mixture_meV_per_atom": 42}, "structure": {"cell": {"a": 9.585, "c": 6.253}, "sites": [["La", "6g", 0.3823, 0, 0.25], ["Nb", "2b", 0, 0, 0], ["Sb", "4d", "1/3", "2/3", 0], ["Sb", "6g", 0.7456, 0, 0.25]], "relaxed_in": "r²SCAN+rVV10", "before_relaxation": {"source": "a calculated one from the Alexandria database", "space_group": "P6_3/mcm", "cell": {"a": 9.566, "c": 6.331}, "sites": [["La", "6g", 0.3828, 0, 0.25], ["Nb", "2b", 0, 0, 0], ["Sb", "4d", "1/3", "2/3", 0], ["Sb", "6g", 0.7441, 0, 0.25]]}}, "notes_on_the_results": {"notes": ["The formation energy is relative to double hcp La, bcc Nb and rhombohedral Sb.", "No lower state came from starting with parallel or opposed spins. The first, coarse run had moments, which died in the relaxation."], "on_the_method": {"known_error": "On compounds with a large volume per atom in our tests, it missed measured formation enthalpies by 0.06 eV per atom and volumes by 1.7% on average. Its competing phases and elements may have used any of our builds. Put on one zero, their energies agreed within 0.13 meV per atom in nine of ten, but about one magnetic run in fifty ended in another state."}}, "run_times": {"relaxation_and_ground_state": ["The learned potential PET-MAD, first guess at the structure, which DFT may not use (18 atoms): 14 s on 4 vCPUs (AMD EPYC).", "r²SCAN+rVV10 single point, 2 runs (18 atoms): 32 s (96 k-points, light settings) and 57 s (36 k-points, spin-polarised) on 4 vCPUs (Intel Xeon).", "r²SCAN+rVV10 single point, 7 runs: from 10 s (18 atoms, 96 k-points, spin-polarised, light settings) to 62 s (36 atoms, 48 k-points, spin-polarised, light settings) on 16 vCPUs, summing to 2.9 min.", "r²SCAN+rVV10 relaxation, 3 runs (18 atoms): from 21 s (216 k-points, 4 steps) to 55 s (96 k-points, spin-polarised, 6 steps) on 16 vCPUs (Intel Xeon), summing to 2.0 min.", "r²SCAN+rVV10 single point with band energies (18 atoms, 112 k-points, bands at 72 k-points): 23 s on 16 vCPUs (Intel Xeon).", "r²SCAN+rVV10 single point with density of states (18 atoms, 45 k-points, 360-point k-mesh for the density of states): 24 s on 16 vCPUs (Intel Xeon).", "r²SCAN+rVV10+SOC single point with density of states (18 atoms, 45 k-points, 360-point k-mesh for the density of states): 55 s on 16 vCPUs (Intel Xeon).", "Together these used 1.9 vCPU-hours."]}}